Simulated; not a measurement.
{"step": "CH3CHC* → CH2CHC* + H*", "face": "RuAl(100)", "about": "Part of a network of reactions for the thermal atomic layer deposition of RuAl on itself. The slab was cut from the crystal at rev-vdW-DF2's lattice (a = 2.993 Å), and is 8.8 Å thick, with its lowest 57% of atoms held and Al outermost. In rev-vdW-DF2 it had the lowest surface energy of 8 endings of 5 low-index faces that aren't polar, each in its smallest cell, at chemical potentials midway between those of the film's equilibria with its two neighbouring solids. In rev-vdW-DF2's tests of this slab with Cl, CO and an adatom, a finer k-mesh than the energies' moved an energy of adsorption by up to 0.02 eV (0.9%), a wider cell (where the site was the same) by 0.02 eV (0.9%), and more held layers by 0.02 eV (1.2%), where the percentages are of those energies' mean size.", "method": "Plane-wave PAW DFT in our DFT code. rev-vdW-DF2 made the structures and vibrations, from starts that learned potentials proposed, and r²SCAN+rVV10, optB88-vdW and RPBE are single points on those structures. optB88-vdW is close kin to rev-vdW-DF2, so their agreement shows little, and RPBE has no dispersion, so it binds large fragments too weakly. A star marks what is adsorbed. Each fragment is alone in its cell on a clean face, where a film that grows is crowded and rough. Energies are electronic, with no zero-point energy unless they say so. The slab is Al48Ru36, with its lowest 48 atoms held, in a cell of 1.07 nm² by 25 Å, with a dipole correction. Its k-mesh is 2×2 shifted for structures and 3×3 for energies, which are extrapolated from a Gaussian smearing of 0.2 eV. Each energy had a search for lower electronic states. rev-vdW-DF2's also tested for a magnet, and the other methods have spin only where it found one. Wavenumbers are with the slab held still, so by the reduced mass the stretch of a bond to one of its atoms is too low, by up to about half where that atom is much the lighter. Reactants and products are each at their lowest found, and apart, from runs that aren't among those timed here. Atoms count as bonded within 1.22 times the sum of their covalent radii plus 0.1 Å, and hollows of different stacking aren't told apart.", "search": "The learned potential PET-MAD began 18 scans and 40 guesses with the bonds half made, and refined the lowest, which it also tried at 24 other places. Another learned potential climbed from 32 copies of the lowest tops. DFT tried 1 of the lowest paths, and a lower one may exist. Moves between sites and conformers are taken to be faster than the step. One calculator jumped between all these structures, which is the likely cause of any warning on its trajectory's energy.", "known_errors": ["Against 15 barriers of small molecules on Ru, Rh, Ir and NiAl, derived from measurements (three are those of functionals that match molecular beams, one of them RPBE), the mean absolute error was 0.41 eV (46% of the mean size) in rev-vdW-DF2, 0.50 (55%) in r²SCAN+rVV10, 0.35 (39%) in optB88-vdW and 0.16 (18%) in RPBE. On average rev-vdW-DF2 put the 7 from the gas 0.56 eV (77%) too low, the 5 splittings on the surface 0.29 eV (31%) too low and the 3 recombinations 0.28 eV (22%) too high. In rev-vdW-DF2, 29 differences between them of over 0.2 eV (0.87 on average) were 58% off, and 86% had the right sign. So rev-vdW-DF2 missed our pass mark (0.2 eV and 25%, with differences under 50% off and 85% right in sign). RPBE met it. Trends between faces are barely tested. No measured case had a halogen, a precursor or a large ligand, or was on Mo or a silicide.", "A random 162 steps were searched again on PET-MAD alone, about three times as hard and from another seed. In rev-vdW-DF2 its top was over 0.1 eV lower (about 14% of a typical barrier) in 24, and that much higher in 11. Only 10 of the lower ones were converged saddles that lead to the products, and those were at most 0.5 eV lower.", "As a test of the program alone, VASP made r²SCAN+rVV10 single points on the same structures for 1099 steps of smaller fragments without spin. Its barriers differed from our DFT code's by a mean 0.004 eV (0.6% of their mean size), and by at most 0.03."], "outcome": "The top is a saddle that was converged on DFT's forces, with a negative curvature along its mode. DFT relaxations from its two sides gave the structures before and after it. Those could stop at 0.05 eV/Å, so either may be a shelf and no true minimum.", "top_above_the_reactants_eV": {"rev-vdW-DF2": 1.19, "r²SCAN+rVV10": 1.21, "optB88-vdW": 1.26, "RPBE": 1.38, "range": "0.19 eV, 15% of their mean size (0.07 eV without RPBE)"}, "reaction_energy_eV": {"rev-vdW-DF2": -0.05, "r²SCAN+rVV10": 0.15, "optB88-vdW": -0.15, "RPBE": 0.0, "range": "0.30 eV, of values near zero (0.30 eV without RPBE)", "signs": "differ"}, "rates": {"about": "By transition-state theory, at kT/h over the highest in free energy of the top and the two sides, with no tunnelling, diffusion or count of equivalent paths. Where two fragments meet, a constant is per site, and is to be multiplied by both coverages. The adsorbate's atoms vibrate harmonically on a rigid slab, with imaginary modes and those under 50 cm⁻¹ raised to that, which understates the entropy of what is loosely bound.", "°C": [200, 300, 400], "forward": {"rev-vdW-DF2_zero_point_change_to_the_top_eV": -0.16, "rev-vdW-DF2_prefactor_over_the_top_at_300_°C_per_s": "7.6e+11", "log10_rate_constant_per_s": {"rev-vdW-DF2": [0.9, 2.8, 4.2], "r²SCAN+rVV10": [0.7, 2.6, 4.1], "optB88-vdW": [0.1, 2.2, 3.7], "RPBE": [-1.1, 1.2, 2.8], "range": [2.0, 1.6, 1.4], "range_without_RPBE": [0.8, 0.6, 0.5]}}, "backward": {"rev-vdW-DF2_zero_point_change_to_the_top_eV": -0.02, "rev-vdW-DF2_prefactor_over_the_top_at_300_°C_per_s": "3.2e+12", "log10_rate_constant_per_s": {"rev-vdW-DF2": [-0.5, 1.7, 3.4], "r²SCAN+rVV10": [1.4, 3.3, 4.7], "optB88-vdW": [-2.4, 0.2, 2.1], "RPBE": [-2.0, 0.5, 2.3], "range": [3.8, 3.1, 2.6], "range_without_RPBE": [3.8, 3.1, 2.6]}}}, "in_rev-vdW-DF2": {"apart": {"CH3CHC*": "C to 2 Al and 1 Ru; C to 1 Al", "CH2CHC*": "C to 3 Al and 1 Ru; C to 1 Al", "H*": "H to 1 Al"}, "along_the_path": {"before": {"eV_against_the_top_on_the_structures_mesh": -0.93, "parting_C4–H6_Å": 1.11, "bonded": "C to 3 Al and 1 Ru"}, "top": {"eV_against_the_top_on_the_structures_mesh": 0.0, "parting_C4–H6_Å": 1.51, "bonded": "C to 2 Al and 1 Ru; C to 1 Al; H to 1 Al"}, "after": {"eV_against_the_top_on_the_structures_mesh": -1.22, "parting_C4–H6_Å": 2.62, "bonded": "C to 3 Al and 1 Ru; C to 1 Al; H to 1 Ru"}}, "at_the_top": {"bonds_to_the_slab_Å": {"C1–Al(s)": [1.94, 2.18], "C1–Ru(s)": [2.24], "C4–Al(s)": [2.2], "H6–Al(s)": [1.77]}, "own_bonds_Å": {"C1–C2": 1.38, "C2–H3": 1.1, "C2–C4": 1.48, "C4–H5": 1.11, "C4–H7": 1.1}, "bader_charge_e": -1.93, "bader_charges_e": {"C1": -1.27, "C2": -0.13, "H3": 0.01, "C4": -0.42, "H5": 0.01, "H6": -0.14, "H7": 0.01}, "work_function_eV": {"clean": 3.36, "with_it": 3.38}, "d_band_centre_of_the_bonded_atoms_when_clean_eV": -1.24, "largest_move_of_a_slab_atom_Å": 0.16, "wavenumbers_cm-1": "1336i 124 230 266 278 371 422 526 656 719 880 961 976 1085 1222 1348 1427 1461 2842 2945 2968", "structure_Å": "C1 0.00 0.00 0.99; C2 -0.23 -0.79 2.10; H3 -0.60 -0.32 3.03; C4 0.09 -2.24 2.12; H5 1.15 -2.43 2.38; H6 -0.70 -2.75 0.93; H7 -0.51 -2.85 2.81; Ru(s) 0.32 -0.43 -1.18; Al(s) -0.13 1.73 0.14; Al(s) -1.81 -0.78 0.07; Al(s) 0.83 -2.54 0.06"}}, "run_times": ["a search for a fragment's poses with the learned potential PET-MAD (91 atoms): 495 s on 16 vCPUs (AMD EPYC).", "a search for a step's saddles with the learned potential PET-MAD (91 atoms): 943 s on 16 vCPUs (AMD EPYC).", "rev-vdW-DF2 search for a saddle and its ends in our DFT code, with the learned potential PET-MAD choosing the steps (91 atoms): 401 s on 16 vCPUs (AMD EPYC).", "rev-vdW-DF2 relaxation of a slab in our DFT code (84 atoms): 28 s on 16 vCPUs (AMD EPYC).", "rev-vdW-DF2 single point on a slab in our DFT code, with a search for lower electronic states, 3 runs (84 to 91 atoms): 19 to 252 s each on 16 vCPUs (AMD EPYC).", "r²SCAN+rVV10 single point on a slab in our DFT code, with a search for lower electronic states, 2 runs (84 to 91 atoms): 89 to 196 s each on 16 vCPUs (AMD EPYC).", "optB88-vdW single point on a slab in our DFT code, with a search for lower electronic states, 2 runs (84 to 91 atoms): 42 to 61 s each on 16 vCPUs (AMD EPYC).", "RPBE single point on a slab in our DFT code, with a search for lower electronic states, 2 runs (84 to 91 atoms): 21 to 54 s each on 16 vCPUs (AMD EPYC).", "searches for saddles and their ends with a learned potential, and not DFT (91 atoms): 17 s on one shared H100.", "rev-vdW-DF2 force constants of an adsorbate by finite differences in our DFT code, 2 runs (91 atoms): 315 to 318 s each on 16 vCPUs (AMD EPYC)."]}